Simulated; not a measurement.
{"formula": "TlFe(SO4)2", "space_group": "R-3", "property": "magnetic ground state among collinear orders", "method": {"name": "r²SCAN+U (U = 2.5 eV on Fe)", "program": "dft", "known_error": "On oxides and halides with a U in our tests, it told rightly whether a magnet has a net moment or is an antiferromagnet in 158 of 184, missed measured ordered moments by 0.3 μB on average, and gave an order to 10 of 11 that really have none. Its competing phases and elements may have used any of our builds. Put on one zero, their energies agreed within 0.13 meV per atom in nine of ten, but about one magnetic run in fifty ended in another state."}, "notes": ["The moments are spins alone, and a site's is that within a sphere whose radius is about 0.4 of its atom's shortest bond.", "A label such as O2 counts that element's sites, in the structure's order.", "The values with spin–orbit coupling rest on a further run, with no atom moved and the spins started along c. All the others leave it out.", "In our tests on oxides, the gap in r²SCAN with a U missed measured ones by 0.5 eV on average, and was about as often too wide as too narrow.", "The nearest spins form triangles, whose three spins can't all be opposed. So a non-collinear order, which this search leaves out, may be lower."], "caution": "Some of these results are doubtful; see the notes after them.", "structure": {"cell": {"a": 4.849, "c": 24.737}, "sites": [["Tl", "3a", 0, 0, 0], ["Fe", "3b", 0, 0, 0.5], ["S", "6c", 0, 0, 0.2347], ["O", "6c", 0, 0, 0.2935], ["O", "18f", 0.0287, 0.3972, 0.8811]], "relaxed_in": "r²SCAN+U (U = 2.5 eV on Fe)", "starting_structure": "a calculated one from the Alexandria database"}, "values": {"magnetic_order": "antiferromagnetic", "kind_of_order_is_decided_in_this_method": true, "net_moment_μB_per_formula_unit": 0.0, "site_moments_μB": {"Fe": [4.07, -4.07], "O2": [0.06, -0.06]}, "with_spin_orbit": {"sizes_of_spin_moments_μB": {"Fe": 4.07}}, "without_it_on_the_same_k_points": {"sizes_of_spin_moments_μB": {"Fe": 4.07}}, "list_of_orders": [{"order": "the ground state's order (spins opposed in 2/3 of the Fe–Fe pairs at 4.85 Å and 1/3 at 8.71 Å)", "energy_meV_per_magnetic_atom": -4.2}, {"order": "spins opposed in 2/3 of the Fe–Fe pairs at 4.85 Å and 2/3 at 8.71 Å", "energy_meV_per_magnetic_atom": -4.2}, {"order": "spins opposed in none of the Fe–Fe pairs at 4.85 Å and all at 8.71 Å", "energy_meV_per_magnetic_atom": 0.0}, {"order": "parallel spins", "energy_meV_per_magnetic_atom": 0}]}, "ground_state": {"method": "r²SCAN+U", "program": "dft", "energy_above_hull_meV_per_atom": 0}, "notes_on_the_results": {"notes": ["By their coarse meshes of k-points, the list's energies can be several meV off.", "Spins are opposed in 2/3 of the Fe–Fe pairs at 4.85 Å. The spins form alternating (101) layers, 4.1 Å apart.", "This is the lowest state found from five collinear starts. The list's distances and energies, per Fe, are from rougher runs with fewer k-points, on the structure relaxed from parallel spins. With the two compared states relaxed and with the full k-points, this state lies 4.2 meV per Fe below parallel spins. The list leaves out the state without moments, which lies at +2973."]}}